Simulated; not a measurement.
{"formula": "Y2C3", "space_group": "I-43d", "property": "dilute substitutional solute", "of": {"solute": "Si"}, "method": {"name": "r²SCAN supercell, relaxed in a fixed cell and corrected for its strain", "program": "dft", "known_error": "In pure non-magnetic metals, plain r²SCAN missed 22 measured heats of solution by 0.13 eV on average and up to 0.5, 32 changes of volume by 0.6 Å³ and up to 3.8, with transition metals' the worst, and 18 bindings with a vacancy by 0.07 eV and up to 0.2, and all three heats at saturation were 0.3 to 0.7 eV too high; no compound was checked."}, "notes": ["One atom of Si took the place of one of C or Y in a supercell of 80 atoms that repeats every 11.7 Å, and the atoms were relaxed in the fixed cell. Each of two unlike sites was calculated.", "Only the kinds of vacancy beside the solute were calculated, and the host's commonest may be another."], "caution": "Some of these results are doubtful; see the notes after them.", "structure": {"cell": {"a": 8.243}, "sites": [["Y", "16c", 0.0501, 0.0501, 0.0501], ["C", "24d", 0.2944, 0, 0.25]], "relaxed_in": "r²SCAN", "starting_structure": "a calculated one from the Materials Project"}, "values": {"replaces": "C", "heat_of_solution_from_its_element_eV": 0.95, "chemical_potential_of_the_replaced_atom_for_that_heat_from_its_element_eV": -0.32, "heat_of_solution_at_saturation_eV": 2.07, "change_of_volume_Å3_per_solute_atom": 13.2, "strongest_binding_with_a_neighbouring_vacancy_eV": 2.57, "that_vacancy_is_of": "C"}, "ground_state": {"method": "r²SCAN", "program": "dft", "energy_above_hull_meV_per_atom": 70, "magnetic_order": "none"}, "notes_on_the_results": {"notes": ["Its heat of solution on C is 0.95 eV, counted from Si (space group Fd-3m). By these energies the host lies above a mixture of other phases, and so can't grow in equilibrium. The conditions that those would set stand in for its growth, with a chemical potential, counted from the element at 0 K, of −0.32 eV for C. The heat would be 2.47 eV on Y. At saturation the heat on C is 2.07 eV, with chemical potentials, counted from the elements at 0 K, of −1.12 eV for Si and −0.32 eV for C, in equilibrium with solid Y₃C₄ from the Materials Project, solid Y₄C₇ from the Materials Project and solid YSi from the Materials Project. The higher the heat at saturation, the less dissolves. The host lies 70 meV per atom above its competing phases of other formulas, and is taken as level with them for the chemical potentials, which is a convention: setting them by the host and some of those phases could move a heat by many times that much.", "With the Si on C, relaxing moves the nearest atom, C, by 0.39 Å outwards. The Si ends 0.04 Å off the site, and as nearest neighbours has 1 C at 1.76 Å. By the cell's stress and the host's bulk modulus, each atom of Si would swell the crystal by 13.2 Å³, or 94% of a mean atom's volume. For the fixed cell's strain, 0.05 eV has been taken off its energy there. For a large misfit, larger cells changed the heats by up to 0.2 eV in our three tests, and may change them by more. The solute is set against the supercell relaxed without it, which lies 0.09 eV under the undistorted crystal. This state has no moments, and no run started with one on the solute.", "On Y the Si would change the volume by +1.9 Å³, ends 0.73 Å off the site, and has 3 C at 1.89 Å.", "Its binding energy with a vacancy of C at 1.33 Å is 2.57 eV, so they attract. There the Si, which is on C, moves 0.66 Å towards the empty site, which is 50% of the way. That is counted from the solute and the vacancy in cells of their own, with every cell corrected for its strain. Each cell is also set against the host as that relaxes once the cell's defects are undone. Against the undistorted host, the binding of 2.57 eV would be 2.48 eV.", "A vacancy of C at 1.33 Å gains 2.57 eV beside the Si, and alone takes only 0.36 eV in the growth for which the heat of solution is given. So by these energies the Si would make its own vacancy, and dissolve more cheaply than the heat of solution says, which is for the lone atom.", "No site between the atoms was calculated. Each cell was relaxed again after the Si, or a lone vacancy's neighbour, had been pushed 0.3 Å off its place, so that no symmetry could hold it. That gained no more than 0.02 eV. A lower form may still have been missed. Zero-point motion and the entropy of vibrations are left out."]}, "run_times": {"this_property": ["Choice of a supercell: 3 s on 16 vCPUs (AMD EPYC).", "r²SCAN single point (20 atoms, 500 k-points): 27 s on 4 vCPUs (AMD EPYC).", "r²SCAN single point, 2 runs (5×5×5 k-mesh): 2.4 min (79 atoms) and 2.8 min (80 atoms) on 16 vCPUs (AMD EPYC).", "r²SCAN single point, 2 runs (20 atoms, 500 k-points): 39 to 48 s each on 4 vCPUs (Intel Xeon).", "r²SCAN single point, 6 runs (5×5×5 k-mesh): from 71 s (80 atoms) to 2.6 min (79 atoms) on 16 vCPUs (AMD EPYC), summing to 11 min.", "r²SCAN relaxation in a fixed cell, 10 runs (16 k-points): from 25 s (80 atoms, 6 steps) to 70 s (80 atoms, 8 steps) on 16 vCPUs (AMD EPYC), summing to 9.1 min.", "r²SCAN relaxation in a fixed cell, 2 runs (16 k-points): 58 s (80 atoms, 6 steps) and 96 s (79 atoms, 11 steps) on 16 vCPUs (AMD EPYC).", "Together these used 7.5 vCPU-hours.", "Its runs, timed or not, include those on the perfect crystal, but not any shared ones behind its elements' energies and its competing phases."]}}